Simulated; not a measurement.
{"formula": "PdAuZnAl", "space_group": "F-43m", "property": "Bader charges", "method": {"name": "r²SCAN, with Bader's analysis of the density", "program": "our DFT code", "known_error": "In our tests on over 100 crystals, our DFT code's and VASP's mean charges of an element differed by 0.01 e in the median, and by about 0.3 e at most, in perchlorates, where our DFT code's match a calculation with all the electrons."}, "notes": ["A Bader charge is not an oxidation state: in a salt it's usually smaller, and in an alloy it also counts how the atoms share the space.", "Our own script averages the atoms' charges, and gives any maximum of the density on a bond between two like atoms of a non-metal or metalloid to those atoms.", "Electrons between the atoms, as in an electride, count as an atom's unless the density has a maximum there.", "The values leave out spin–orbit coupling."], "values": {"mean_charges_e": {"Pd": -0.96, "Au": -1.42, "Zn": 0.54, "Al": 1.84}, "mean_basin_volumes_Å3": {"Pd": 19.0, "Au": 22.4, "Zn": 11.1, "Al": 6.8}}, "structure": {"cell": {"a": 6.194}, "sites": [["Pd", "4a", 0, 0, 0], ["Au", "4b", 0.5, 0.5, 0.5], ["Zn", "4c", 0.25, 0.25, 0.25], ["Al", "4d", 0.75, 0.75, 0.75]], "relaxed_in": "r²SCAN", "starting_structure": "a calculated one from the Alexandria database"}, "ground_state": {"method": "r²SCAN", "program": "our DFT code", "energy_above_hull_meV_per_atom": 55, "magnetic_order": "none"}, "run_times": {"this_property": ["Our DFT code, r²SCAN single point with Bader charges (4 atoms, 15×15×15 k-mesh): 13 s on 4 vCPUs (Intel Xeon)."]}}